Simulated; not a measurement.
{"formula": "SrLa2Al2O7", "space_group": "I4/mmm", "property": "point defect", "of": {"defect": "Zr on La's site"}, "method": {"name": "HSE06 supercell at one k-point, with the atoms held where r²SCAN left them after a search in PBEsol, and corrected for its size", "program": "VASP 6.6.1, with our DFT code for the band gap and the permittivities, and pydefect 0.10.1 for the correction"}, "notes": ["Charges from +1 to −1 were calculated, in a supercell of 108 atoms whose images lie 11.3 Å apart. There, at one mean-value k-point, away from Γ, VASP relaxed eleven defect structures with PBEsol, and then, with r²SCAN, the best at each charge that the defect held. A relaxation stops, often at its first step in the second functional, once it is predicted to gain under 4 meV more in the first or 8 meV in the second, and that gain is counted. One that runs out of steps may have up to 50 meV left. The size correction (after Kumagai and Oba) uses a static permittivity of 20 to 26 by axis.", "Only the nearest neighbours are listed, so longer bonds may be left out.", "The remaining notes are on the crystal's structure and ground state.", "The gap in r²SCAN is typically 20 to 30% too narrow, by our tests."], "caution": "Some of these results are doubtful; see the notes after them.", "values": {"host_band_gap_eV": 4.38, "stable_charges": [1, 0], "further_charges_may_be_stable": true, "transition_levels": [{"charges": "+1/0", "above_valence_band_eV": 4.35, "below_conduction_band_eV": 0.02, "kind": "shallow donor"}]}, "structure": {"cell": {"a": 3.751, "c": 20.582}, "sites": [["Sr", "2a", 0, 0, 0], ["La", "4e", 0, 0, 0.1801], ["Al", "4e", 0, 0, 0.4107], ["O", "2b", 0, 0, 0.5], ["O", "4e", 0, 0, 0.2992], ["O", "8g", 0, 0.5, 0.099]], "relaxed_in": "r²SCAN", "starting_structure": "a calculated one from the Materials Project"}, "ground_state": {"method": "r²SCAN", "program": "our DFT code", "energy_above_hull_meV_per_atom": 8, "magnetic_order": "none"}, "notes_on_the_results": {"notes": ["VASP then ran HSE06 on two of the defect's structures and on the perfect cell, with the atoms held. Those are the states that were stable in r²SCAN or might become so, with any other spin that lay lowest in PBEsol but that neither of the two could hold, and the hybrid hasn't tested any other charge. The valence-band top is the perfect cell's highest level, moved by r²SCAN's step from its k-point to the true top, and the gap of 4.4 eV is HSE06's by our DFT code.", "As the Fermi level rises through the gap, the defect's charge goes from +1 to 0. (+1/0) is shallow: no deeper state of its electron was found, and a hydrogen-like model with a calculated band mass of 0.82 free-electron masses binds it by roughly 0.023 eV. No negative state was found to be stable in the gap (but no starting structure put a second electron into the first one's distortion).", "Counting from the valence-band top, the study from r²SCAN's energies, in the same gap, has (+1/0) at 4.15 eV. That study's energy at a charge of 0 isn't plain r²SCAN's, whose self-interaction tends to spread a carrier. The trapped electron's energy is taken from its orbital, as calculated in the same structure without that carrier.", "At a charge of +1, it has 7 O at 2.06 to 2.33 Å, where La had 9 O at 2.45 to 2.69 Å (of which 2 O are now 3.05 Å away), and lies 0.3 Å off the site.", "Where Zr has a partly filled d or f shell, its levels are less sure, since its structures and spins come from semilocal functionals, and a hybrid too can misplace such a shell. Much of the conduction-band bottom lies on La, whose 4f levels r²SCAN misplaces, so the defect's levels are less sure than usual. At a charge of −1 the extra electrons spread widely from each of the search's usual starting structures that settled in PBEsol, whose conduction band lies too low. So four distorted starting structures were relaxed again at a k-point where that band lies 0.47 eV higher. None gave a settled structure with those electrons localised in the gap. A DX centre isn't ruled out.", "A shallow level's depth isn't the hybrid's own, since the model takes its mass and permittivity from the study in r²SCAN. HSE06 often makes so wide a gap too narrow, by a few tenths of an eV or, in the widest, by over 2 eV, so levels may lie further from one edge or both than is given, and one just inside the true gap may be missed."], "on_the_method": {"known_error": "Twenty donors' levels were 0.13 eV from measured ones on average, but the eight deeper than 0.1 eV were 0.3 off and the worst 1.2."}}, "run_times": {"this_property": ["Our DFT code, r²SCAN single point (12 atoms, 72 k-points): 7 s on 4 vCPUs (Intel Xeon Platinum 8488C).", "Our DFT code, HSE06 single point with band energies (12 atoms, 49 k-points, bands at 4 k-points): 49 s on 16 vCPUs (AMD EPYC).", "Our DFT code, r²SCAN single point with band energies (12 atoms, 144 k-points, bands at 4 k-points): 8 s on 4 vCPUs (Intel Xeon).", "Our DFT code, r²SCAN DFPT Γ-point phonons, permittivity and Born charges with their ground state (12 atoms, 72 k-points, further k-points of its own for the field's response): 82 s on 4 vCPUs (Intel Xeon Platinum 8124M).", "pydefect, finite-size charge corrections, 20 runs: 2 to 7 s each on 4 vCPUs, summing to 62 s.", "Its runs, timed or not, include those on the perfect crystal, and the semilocal search for the defect's structures."]}}